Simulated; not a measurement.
{"formula": "HgZnTe2", "space_group": "Pmc2_1", "property": "surface energy and band edges", "of": {"face": "(0 1 0)", "termination": "Te, with Zn at 0.10 Å beneath it as cut"}, "method": {"name": "r²SCAN+rVV10 on a slab, with HSE06 for the band edges that are marked so", "program": "dft", "known_error": "In our tests on ten faces, ionisation energies were on average 0.4 eV off in HSE06 and 0.8 in r²SCAN, and up to 1.1 and 1.7 too low (MgO), and seven faces' affinities 0.3 and 0.4 eV off on average, and up to 0.9 and 1.2; the surface energy is untested."}, "notes": ["The cut breaks 6.2 Zn–Te (2.63 Å) bonds per nm², for the two new faces together.", "The slab is bare and stoichiometric. A learned potential (PET-OMat) chose its cut and starting positions, from which r²SCAN+rVV10 relaxed it, with its middle held. A reconstruction may have been missed.", "The remaining notes are on the crystal's structure and ground state.", "The ground state's two gaps alone don't show whether spin–orbit coupling has inverted the bands.", "Without spin–orbit coupling, a narrow gap in r²SCAN+rVV10 of a compound of Sb, Te, Hg or Tl can be too wide as well as too narrow.", "With spin–orbit coupling a gap in r²SCAN+rVV10 is usually too narrow, unless the bands are inverted, so it needn't be nearer the real one than the gap without."], "caution": "Some of these results are doubtful; see the notes after them.", "values": {"surface_energy_J_per_m2": 0.35, "ionisation_energy_eV": 5.17, "electron_affinity_eV": 4.62, "ionisation_energy_hse06_eV": 5.4, "electron_affinity_hse06_eV": 4.4, "gap_at_face_eV": 0.55, "tensile_surface_stress_averaged_over_directions_N_per_m": 0.3, "outer_atoms_move_out_from_slab_middle_A": {"Te": 0.22}}, "structure": {"cell": {"a": 4.421, "b": 7.71, "c": 7.327}, "sites": [["Hg", "2a", 0, 0.1731, 0], ["Zn", "2b", 0.5, 0.3364, 0.4907], ["Te", "2a", 0, 0.1769, 0.3834], ["Te", "2b", 0.5, 0.3497, 0.8512]], "relaxed_in": "r²SCAN+rVV10", "starting_structure": "a calculated one from the Alexandria database", "slab": {"atoms": 24, "thickness_A": 23.1, "surface_cell": {"a": 4.42, "b": 7.33, "gamma": 90.0}}}, "ground_state": {"method": "r²SCAN+rVV10", "program": "dft", "energy_above_hull_meV_per_atom": 13, "magnetic_order": "none"}, "notes_on_the_results": {"notes": ["The values leave out spin–orbit coupling, which takes the crystal's gap from 0.55 to 0.33 eV, and can move both band edges. If it inverts the bands, the real face may have states that cross the gap.", "Another cut of this face gives 0.26 J/m².", "The remaining notes are on the crystal's structure and ground state.", "Another structure of this formula, one built by analogy in space group I-42d, lies 10 meV per atom below the crystal."]}, "run_times": {"this_property": ["The learned potential PET-OMat, first guess at the structure, which DFT may not use (8 atoms): 9 s on 4 vCPUs (Intel Xeon).", "The learned potential PET-OMat, screening and relaxations of candidate slabs, 3 runs (at most 128 atoms): from 28 s (1 face) to 3.6 min (13 faces) on 16 vCPUs (AMD EPYC), summing to 4.8 min.", "r²SCAN+rVV10 relaxation in a fixed cell, 8 runs (cell with vacuum): from 22 s (24 atoms, 20 k-points, 4 steps) to 85 s (24 atoms, 20 k-points, 7 steps) on 16 vCPUs, summing to 7.5 min.", "r²SCAN+rVV10 single point, 8 runs: from 26 s (8 atoms, 140 k-points) to 54 s (16 atoms, 28 k-points, cell with vacuum) on 4 vCPUs (Intel Xeon), summing to 5.0 min.", "r²SCAN+rVV10 single point, 8 runs (cell with vacuum): from 23 s (24 atoms, 16 k-points) to 1.7 min (40 atoms, 16 k-points) on 16 vCPUs (Intel Xeon), summing to 6.8 min.", "r²SCAN+rVV10 single point with band energies, 4 runs (cell with vacuum): from 93 s (24 atoms, 28 k-points, bands at 26 k-points) to 3.1 min (40 atoms, 16 k-points, bands at 16 k-points) on 16 vCPUs (Intel Xeon), summing to 8.4 min.", "r²SCAN+rVV10 single point with band energies, 2 runs (8 atoms, bands at 1 k-point): 13 s (72 k-points) and 17 s (108 k-points) on 4 vCPUs (Intel Xeon).", "HSE06 single point, 5 runs: from 49 s (24 atoms, 6 k-points, cell with vacuum) to 5.3 min (24 atoms, 9 k-points, cell with vacuum) on 16 vCPUs, summing to 9.7 min.", "Together these used 10 vCPU-hours.", "These runs were for 4 cuts of its faces together."]}}